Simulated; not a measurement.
{"formula": "Y5Ir2Ag", "space_group": "I4/mcm", "property": "relaxed structure and formation energy", "method": {"name": "r²SCAN", "program": "dft", "known_error": "On alloys and other crystals with few anions or none in our tests, it missed measured formation enthalpies by 0.05 eV per atom and volumes by 1.5% on average. Its competing phases and elements may have used any of our builds. Put on one zero, their energies agreed within 0.13 meV per atom in nine of ten, but about one magnetic run in fifty ended in another state."}, "notes": ["A learned potential took the relaxation's first steps, and DFT finished it. No distortion of lower symmetry was looked for, except any that an order of spins or orbitals brings, so the crystal may be unstable against one.", "The values with spin–orbit coupling rest on a further run, with no atom moved. All the others leave it out.", "The hull is built from a list of measured and predicted phases of these elements, in the same method. Most of those were relaxed by a learned potential and then loosely by DFT, which in a few left the potential's cell as it was.", "In our tests the cohesive energies of 22 transition metals missed by 0.4 eV per atom on average, and a compound carries its elements' errors in proportion.", "The states at the Fermi level are averaged over about 0.1 eV.", "A label such as Y1 counts that element's sites, in the structure's order.", "The formation energy is relative to hcp Y (ferromagnetic in r²SCAN, unlike the real metal; the moments lower that metal by about 40 meV per Y atom), fcc Ir and fcc Ag.", "Our list of phases has no other structure of this formula, so none was compared."], "values": {"formation_energy_eV_per_atom": -0.651, "energy_above_hull_meV_per_atom": 4, "cohesive_energy_eV_per_atom": 5.37, "band_gap_eV": 0.0, "states_at_fermi_level_per_eV_per_atom": 0.65, "unenhanced_sommerfeld_coefficient_mJ_per_K2_per_mol_of_atoms": 1.53, "density_g_per_cm3": 7.78, "volume_Å3_per_atom": 24.98, "magnetic_order": "none", "formation_energy_with_spin_orbit_eV_per_atom": -0.642, "band_gap_with_spin_orbit_eV": 0.0, "states_at_fermi_level_with_spin_orbit_per_eV_per_atom": 0.71, "dimensions_of_bonding": 3, "is_polar": false, "nearest_neighbours_Å": {"Y–Ir": 2.84, "Y–Ag": 3.28}, "neighbours": {"Y1": "4 Ir at 2.97 Å, 2 Ag at 3.38 Å and 8 Y at 3.42 Å", "Y2": "3 Ir (1 at 2.84 and 2 at 2.95 Å), 2 Ag at 3.28 Å and 5 Y at 3.42 to 3.67 Å", "Ir": "8 Y (2 at 2.84, 4 at 2.95 and 2 at 2.97 Å) and 1 Ir at 3.05 Å", "Ag": "10 Y (8 at 3.28 and 2 at 3.38 Å)"}, "lowest_mixture_of_other_formulas": [{"formula": "Y7Ir3", "space_group": "Pnma", "share_of_atoms": 0.417, "formation_energy_eV_per_atom": -0.713, "structure_is_by_analogy": true}, {"formula": "Y5Ir3", "space_group": "P4/ncc", "share_of_atoms": 0.333, "formation_energy_eV_per_atom": -0.832, "structure_is_from": "the Materials Project"}, {"formula": "YAg", "space_group": "Pm-3m", "share_of_atoms": 0.25, "formation_energy_eV_per_atom": -0.323, "structure_is_from": "the Materials Project"}], "energy_above_that_mixture_meV_per_atom": 4}, "structure": {"cell": {"a": 7.692, "c": 13.513}, "sites": [["Y", "4c", 0, 0, 0], ["Y", "16l", 0.1601, 0.6601, 0.1353], ["Ir", "8h", 0.3597, 0.8597, 0], ["Ag", "4a", 0, 0, 0.25]], "relaxed_in": "r²SCAN", "before_relaxation": {"source": "a calculated one from the Alexandria database", "space_group": "I4/mcm", "cell": {"a": 7.743, "c": 13.47}, "sites": [["Y", "4c", 0, 0, 0], ["Y", "16l", 0.1598, 0.6598, 0.1357], ["Ir", "8h", 0.3599, 0.8599, 0], ["Ag", "4a", 0, 0, 0.25]]}}, "notes_on_the_results": {"notes": ["The relaxed crystal is itself among the listed phases, one from Alexandria.", "No lower state came from starting with parallel or opposed spins. The first, coarse run had moments, which died in the relaxation."]}, "run_times": {"relaxation_and_ground_state": ["The learned potential PET-MAD, first guess at the structure, which DFT may not use (16 atoms): 14 s on 4 vCPUs (Intel Xeon).", "r²SCAN single point, 3 runs (16 atoms): from 15 s (5×5×5 k-mesh, light settings) to 35 s (245 k-points) on 4 vCPUs (AMD EPYC), summing to 74 s.", "r²SCAN single point, 8 runs (16 atoms, 5×5×5 k-mesh, spin-polarised, light settings): 12 to 26 s each on 16 vCPUs, summing to 2.4 min.", "r²SCAN relaxation, 2 runs (16 atoms, 5×5×5 k-mesh, spin-polarised, 5 steps): 34 to 41 s each on 16 vCPUs (AMD EPYC).", "r²SCAN single point with band energies (16 atoms, 5×5×5 k-mesh, bands at 70 k-points): 15 s on 16 vCPUs (AMD EPYC).", "r²SCAN single point with density of states (16 atoms, 75 k-points, 600-point k-mesh for the density of states): 12 s on 16 vCPUs (AMD EPYC).", "r²SCAN+SOC single point with density of states (16 atoms, 75 k-points, 600-point k-mesh for the density of states): 40 s on 16 vCPUs (AMD EPYC).", "Together these used 82 vCPU-minutes."]}}